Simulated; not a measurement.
{"formula": "Au4InSb", "space_group": "P2/c", "property": "Mössbauer parameters", "of": {"nucleus": "121Sb"}, "method": {"name": "r²SCAN", "program": "dft", "known_error": "In our tests its isomer shifts missed 16 measured ones by 0.5 mm/s on average, and its quadrupole couplings missed 83 measured ones of various elements, three of them Sb's, by 10% in the median."}, "notes": ["The parameters are for atoms at rest. Velocities are for the γ ray of 37.13 keV. The coupling is eQVzz, for the ground level's tabulated quadrupole moment Q of −543 mb (Stone, IAEA, INDC(NDS)-0833, 2021).", "The isomer shift is against InSb, from the density at the nucleus by a straight line that is fitted to the measured shifts of 16 sites. In our tests that line put InSb itself at +0.47 mm/s, and not at zero. How well it ranks similar crystals hasn't been tested.", "Spin–orbit coupling is left out, which can move the gradients at and beside Au, In and Sb. In our tests it moved some heavy elements' by next to nothing, and Bi's in Bi₂Se₃ by over half."], "caution": "Some of these results are doubtful; see the notes after them.", "values": {"sites": {"Sb": {"isomer_shift_mm_per_s": -2.34, "quadrupole_coupling_mm_per_s": -2.98, "Vzz_1e21_V_per_m2": 6.79, "asymmetry": 0.62, "Vzz_axis": "along b"}}}, "structure": {"cell": {"a": 7.04, "b": 6.63, "c": 5.627, "beta": 101.94}, "sites": [["Au", "4g", 0.1816, 0.0471, 0.4512], ["Au", "4g", 0.3081, 0.4674, 0.5523], ["In", "2e", 0, 0.6713, 0.25], ["Sb", "2f", 0.5, 0.1697, 0.25]], "relaxed_in": "r²SCAN", "starting_structure": "a calculated one from the Alexandria database"}, "ground_state": {"method": "r²SCAN", "program": "dft", "energy_above_hull_meV_per_atom": 60, "magnetic_order": "none"}, "notes_on_the_results": {"notes": ["At Sb, a coarser mesh of k-points changes the quadrupole coupling by 0.20 mm/s.", "By Löwdin's projections, Sb's valence shell holds 1.85 s and 3.46 p electrons, of which the p orbital along the axis of Vzz holds 1.11 electrons, and the two across it 1.18 each on average. These counts move charge from anions to cations, so they compare only between sites with like neighbours, and to about 0.03 electron. In our tests an imbalance of under 0.2 electron followed the gradient poorly. In a few test crystals an s electron was worth about −19 mm/s of shift, and a p electron +1."]}, "run_times": {"this_property": ["r²SCAN single point with electric field gradients, 2 runs (12 atoms): 19 s (350 k-points) and 30 s (720 k-points) on 16 vCPUs (Intel Xeon).", "r²SCAN single point (12 atoms, 350 k-points): 38 s on 16 vCPUs (Intel Xeon).", "Together these used 23 vCPU-minutes."]}}